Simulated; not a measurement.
{"formula": "La7Ru2Ag2", "space_group": "Cmmm", "property": "plasma frequency and Fermi velocity", "method": {"name": "r²SCAN", "program": "The DFT code and BoltzTraP2 26.3.1", "known_error": "In our tests on 28 metals, its plasma frequencies missed the measured ones by 13% in the median and were mostly too high, most of all in the magnets Fe and FeSn, at 1.7 and 2.6 times the measured."}, "notes": ["BoltzTraP2 interpolated the bands from 1917 irreducible k-points. The sums over the Fermi surface are at 300 K, without spin–orbit coupling. The plasma frequency is Drude's, unscreened. All electrons are taken to have one mean free path λ, which isn't calculated. Correlations that make electrons heavier are left out."], "values": {"plasma_frequency_eV": 2.55, "rms_fermi_velocity_1e5_m_per_s": 2.82, "resistivity_times_mean_free_path_1e-16_ohm_m2": 23.3, "lowest_plasma_frequency_eV": 2.37, "highest_plasma_frequency_eV": 2.79, "resistivity_times_mean_free_path_along_best_axis_1e-16_ohm_m2": 19.9, "resistivity_times_mean_free_path_along_worst_axis_1e-16_ohm_m2": 25.6}, "structure": {"cell": {"a": 8.079, "b": 11.727, "c": 7.165}, "sites": [["La", "2a", 0, 0, 0], ["La", "4l", 0, 0.5, 0.2489], ["La", "8m", 0.25, 0.25, 0.2567], ["Ru", "4i", 0, 0.2993, 0], ["Ag", "4h", 0.1672, 0, 0.5]], "relaxed_in": "r²SCAN", "starting_structure": "a calculated one from the Alexandria database"}, "ground_state": {"method": "r²SCAN", "program": "dft", "energy_above_hull_meV_per_atom": 101, "magnetic_order": "none"}, "notes_on_the_results": {"notes": ["The plasma frequency is 2.79 eV along a, 2.48 along c and 2.37 along b, with a root mean square of 2.55. On their own k-mesh, these sums have 0.97 states per eV and atom at the Fermi level.", "The resistivity times λ is 19.9 × 10⁻¹⁶ Ω m² along a, 25.4 along c and 25.6 along b, with a harmonic mean of 23.3."]}, "run_times": {"this_property": ["r²SCAN single point with band energies, 10 runs (11 atoms, 144 k-points): from 16 s (bands at 48 k-points) to 1.8 min (bands at 959 k-points) on 16 vCPUs (Intel Xeon), summing to 9.4 min.", "BoltzTraP2, band interpolation and Boltzmann transport, 5 runs (11 atoms, 8 bands): from 3 s (48 irreducible k-points) to 20 s (1,917 irreducible k-points) on 4 vCPUs (AMD EPYC), summing to 36 s.", "Together these used 2.6 vCPU-hours."]}}